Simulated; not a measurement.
{"formula": "Sr3Ca2(PO4)3F", "space_group": "P1", "property": "surface energy and band edges", "of": {"face": "(0 0 1)", "terminations": ["SrO (out of Sr2O), with O at 0.21 Å beneath it as cut", "Sr (out of Sr2O), with O at 0.73 Å beneath it as cut"]}, "method": {"name": "r²SCAN on a slab", "program": "dft"}, "notes": ["The cut shares one plane's atoms unevenly between the two sides, and a face that ends in a whole plane can have very different values.", "The cut breaks 16.2 Sr–O (2.50 to 3.07 Å), 7.3 Ca–O (2.38 to 2.81 Å) and 1.5 Sr–F (2.39 Å) bonds per nm², for the two new faces together.", "The slab's two sides differ, so its energy and stress are their means, and any pair of numbers is in the order of the terminations.", "The slab is bare and stoichiometric. A learned potential (PET-OMat) chose its cut.", "The remaining notes are on the crystal's structure and ground state.", "The gap in r²SCAN is typically 20 to 30% too narrow, by our tests."], "caution": "Some of these results are doubtful; see the notes after them.", "values": {"mean_surface_energy_J_per_m2": null, "ionisation_energy_eV": null, "electron_affinity_eV": null}, "structure": {"cell": {"a": 7.127, "b": 9.553, "c": 9.577, "alpha": 119.84, "beta": 90.12, "gamma": 90.12}, "sites": [["Sr", "1a", 0, 0, 0], ["Sr", "1a", -0.002, 0.7781, 0.2656], ["Sr", "1a", 0.2501, 0.3508, 0.92], ["Sr", "1a", 0.4962, 0.0334, 0.4917], ["Sr", "1a", 0.7506, 0.6848, 0.5826], ["Sr", "1a", 1.0061, 0.2757, 0.4914], ["Ca", "1a", 0.2522, 0.6954, 0.5829], ["Ca", "1a", 0.5054, 0.2616, 0.2432], ["Ca", "1a", 0.5008, 0.7635, 0.994], ["Ca", "1a", 0.7469, 0.3535, 0.9189], ["P", "1a", -0.0004, 0.0522, 0.6542], ["P", "1a", 0.005, 0.6193, 0.8806], ["P", "1a", 0.0064, 0.3863, 0.2226], ["P", "1a", 0.5064, 0.4157, 0.6178], ["P", "1a", 0.504, 0.9861, 0.8508], ["P", "1a", 0.5019, 0.6465, 0.2801], ["O", "1a", 0.0198, 0.6769, 0.7566], ["O", "1a", 0.0149, 0.869, 0.5892], ["O", "1a", 0.0248, 0.5103, 0.4036], ["O", "1a", 0.1804, 0.1174, 0.6188], ["O", "1a", 0.1857, 0.2828, 0.1603], ["O", "1a", 0.1832, 0.6658, 0.9867], ["O", "1a", 0.3284, 0.7566, 0.33], ["O", "1a", 0.3489, 0.3248, 0.4947], ["O", "1a", 0.3318, 0.9356, 0.9125], ["O", "1a", 0.4872, 0.9054, 0.6659], ["O", "1a", 0.471, 0.5995, 0.7086], ["O", "1a", 0.4881, 0.5436, 0.3636], ["O", "1a", 0.519, 0.1717, 0.9325], ["O", "1a", 0.5203, 0.3526, 0.7376], ["O", "1a", 0.5144, 0.5408, 0.0955], ["O", "1a", 0.6864, 0.3828, 0.5182], ["O", "1a", 0.6777, 0.9141, 0.8879], ["O", "1a", 0.6766, 0.7552, 0.3469], ["O", "1a", 0.8352, 0.0873, 0.572], ["O", "1a", 0.8383, 0.2729, 0.1941], ["O", "1a", 0.8341, 0.6983, 0.9914], ["O", "1a", 0.9708, 0.1429, 0.8384], ["O", "1a", 0.9821, 0.434, 0.7945], ["O", "1a", 0.9772, 0.4742, 0.1255], ["F", "1a", 0.0531, 0.0189, 0.256], ["F", "1a", 0.5343, 0.0112, 0.2254]], "relaxed_in": "r²SCAN", "starting_structure": "a calculated one from the Materials Project", "slab": {"atoms": 126, "thickness_A": 24.9, "surface_cell": {"a": 7.13, "b": 9.55, "gamma": 90.1}}}, "ground_state": {"method": "r²SCAN", "program": "dft", "energy_above_hull_meV_per_atom": 4, "magnetic_order": "none"}, "notes_on_the_results": {"notes": ["As cut, the slab has an electric field inside, from a polar cut or from charge that passes between its sides, and it wasn't relaxed. Another termination of this face needn't have one. Such a field tilts a slab's levels, and makes its energy depend on its thickness. So its figures are unreliable, and none is given as a value."], "on_the_method": {"known_error": "None applies, since it gives no value."}}, "run_times": {"this_property": ["The learned potential PET-OMat, first guess at the structure, which DFT may not use (42 atoms): 21 s on 4 vCPUs (AMD EPYC).", "The learned potential PET-OMat, screening and relaxations of candidate slabs, 6 runs (at most 128 atoms): from 2.7 min (1 face) to 11 min (12 faces) on 16 vCPUs (AMD EPYC), summing to 28 min.", "r²SCAN single point, 12 runs: from 25 s (42 atoms, 3×3×3 k-mesh) to 3.0 min (126 atoms, 9 k-points, cell with vacuum) on 16 vCPUs, summing to 15 min.", "r²SCAN single point with band energies, 2 runs (42 atoms, bands at 1 k-point): 16 s (12 k-points) and 19 s (18 k-points) on 16 vCPUs (Intel Xeon).", "HSE06 single point (42 atoms, 12 k-points): 27 s on 16 vCPUs (AMD EPYC).", "Together these used 12 vCPU-hours.", "These runs were for 6 cuts of its faces together."]}}